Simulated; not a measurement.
{"formula": "GeSb2Te4", "space_group": "R3m", "property": "point defect", "of": {"defect": "Ni on Ge's site"}, "method": {"name": "r²SCAN+rVV10 supercell at one k-point, searched from several starting structures in PBEsol, corrected for its size, and set against HSE06's band edges", "program": "VASP 6.6.1, with our DFT code for the band edges and the permittivity, our DFT code for the search for higher spins, and pydefect 0.10.1 for the correction", "known_error": "Twenty-nine levels of Ti to Cu, nearly all in tetrahedral semiconductors, were 0.2 eV from measured ones on average, but both in gaps of over 3.5 eV were 0.8 too high; formation energies were 0.5 eV off for Schottky and Frenkel pairs, nearly all in halides, and a like calculation of neutral oxygen vacancies was 0.8 eV off."}, "notes": ["The remaining notes are on the crystal's structure and ground state.", "Without spin–orbit coupling, a narrow gap in r²SCAN+rVV10 of a compound of Sb, Te, Hg or Tl can be too wide as well as too narrow.", "With spin–orbit coupling a gap in r²SCAN+rVV10 is usually too narrow, so it needn't be nearer the real one than the gap without."], "caution": "Some of these results are doubtful; see the notes after them.", "values": {"host_band_gap_eV": 0.4, "stable_charges": [0, -1, -2], "transition_levels": [{"charges": "0/-1", "above_valence_band_eV": 0.1, "below_conduction_band_eV": 0.3}, {"charges": "-1/-2", "above_valence_band_eV": 0.1, "below_conduction_band_eV": 0.3}], "formation_energy_with_fermi_level_at_valence_band_top_eV": {"+2": 1.52, "+1": 1.3, "0": 1.08, "-1": 1.18, "-2": 1.28}, "formation_energy_with_fermi_level_in_mid_gap_eV": 0.88, "growth_for_these_energies": {"favours_the_defect": "most", "chemical_potentials_from_elements_at_0_K_eV": {"Ni": -0.57, "Ge": 0.0}, "in_equilibrium_with": ["the phases into which the crystal would decompose, in its place", "elemental Ge", "solid NiGe from the Materials Project"]}, "unpaired_electrons": {"0": 2, "-1": 1, "-2": null}}, "structure": {"cell": {"a": 4.223, "c": 42.779}, "sites": [["Ge", "3a", 0, 0, 0], ["Sb", "3a", 0, 0, 0.2422], ["Sb", "3a", 0, 0, 0.4816], ["Te", "3a", 0, 0, 0.1081], ["Te", "3a", 0, 0, 0.3663], ["Te", "3a", 0, 0, 0.6164], ["Te", "3a", 0, 0, 0.8624]], "relaxed_in": "r²SCAN+rVV10", "starting_structure": "a calculated one from the Materials Project"}, "ground_state": {"method": "r²SCAN+rVV10", "program": "our DFT code", "energy_above_hull_meV_per_atom": 17, "magnetic_order": "none"}, "notes_on_the_results": {"notes": ["Charges from +2 to −2 were calculated, in a supercell of 49 atoms whose images lie 11.2 Å apart. There, at one mean-value k-point, away from Γ, VASP relaxed 27 defect structures with PBEsol, and then, with r²SCAN+rVV10, the best at each charge that the defect held. A relaxation stops, often at its first step in the second functional, once it is predicted to gain under 4 meV more in the first or 8 meV in the second, and that gain is counted. One that runs out of steps may have up to 50 meV left. The size correction (after Kumagai and Oba) uses a static permittivity of 23 to 141 by axis, from our DFT code's perturbation theory with r²SCAN. That functional gives this crystal a direct gap of only 0.33 eV, so the permittivity is a rough one, from a coarse k-mesh that avoids the points of high symmetry.", "Aligned by the mean electrostatic potential, HSE06's valence-band top lies 0.06 eV below r²SCAN+rVV10's, and its conduction-band bottom 0.08 eV above r²SCAN+rVV10's, whose gap is 0.26 eV with the supercell's settings. Spin–orbit coupling is left out, and may narrow that gap by up to a few tenths of an eV. Unless it is said below, a deep level stays put while those edges move, so its depth changes by that edge's shift.", "No positive state was found to be stable in the gap (though the crossing (+1/0) lies only 0.22 eV inside the valence band).", "At a charge of 0, with two unpaired electrons and 72% of the atoms' spin on one Ni, it has 6 Te at 2.65 to 3.29 Å, where Ge had 6 Te at 2.82 to 3.25 Å. At a charge of −1, with one unpaired electron and 81% of the atoms' spin on one Ni, it has 6 Te at 2.64 to 3.33 Å, where Ge had 6 Te at 2.82 to 3.25 Å. At a charge of −2, it has 6 Te at 2.58 to 3.44 Å, where Ge had 6 Te at 2.82 to 3.25 Å.", "These energies put the crystal 17 meV per atom above its competing phases of other formulas, which is within the functional's error, so it is taken as level with them, which narrows the chemical potentials' range or fixes them.", "Where a closed shell's last filled and first empty orbitals lay close in energy and were at least partly localised, our DFT code relaxed it in r²SCAN+rVV10 both without spin and as a triplet. For the charge of +2, where they lay 0.23 eV apart, the triplet was then relaxed in VASP too, and there it lies 0.40 eV lower than the closed shell once the spread carriers have moved with the band edges (0.28 eV lower before), and so takes its place. For the charge of −2, where they lay 0.47 eV apart, the triplet puts an electron into the conduction band, and so isn't counted as a state of the defect; its total energy is 0.13 eV higher than the closed shell's. With the true, wider gap the defect might hold such a triplet, so the spin at −2 is unsure in r²SCAN+rVV10. No state with opposed spins and no net moment was sought.", "Where Ni has a partly filled d or f shell, its levels are less sure, since r²SCAN misplaces such a shell. That near the conduction-band bottom, and at so high a charge, (−1/−2) may not lie in the gap at all, given the error of the correction for the cell's size.", "At a charge of +2 and +1, where it isn't stable, the last carriers may be the band's own, which only so small a cell holds near the defect. The charge −1 is stable by only 0.01 eV, which is within this method's error, so it may not be stable at all. An electron that might trap itself beside it wasn't sought. Only the nearest neighbours are listed, so longer bonds may be left out.", "The remaining notes are on the crystal's structure and ground state.", "The crystal's relaxation moved far from the starting structure.", "Another structure of this formula, one from Alexandria in space group R-3m, lies 9 meV per atom below the crystal."]}, "run_times": {"this_property": ["Our DFT code, r²SCAN single point, 2 runs (7 atoms): 5 s (49 k-points) and 11 s (196 k-points) on 4 vCPUs (AMD EPYC).", "Our DFT code, r²SCAN single point with band energies, 7 runs (7 atoms): from 9 s (100 k-points, bands at 4 k-points) to 18 s (121 k-points, bands at 88 k-points) on 4 vCPUs (AMD EPYC), summing to 84 s.", "Our DFT code, HSE06 single point with band energies, 2 runs (7 atoms, 100 k-points): 30 min (bands at 3 k-points) and 34 min (bands at 5 k-points) on 16 vCPUs (AMD EPYC).", "Our DFT code, r²SCAN DFPT permittivity and Born charges with their ground state (7 atoms, 49 k-points): 7.0 min on 4 vCPUs (AMD EPYC).", "Our DFT code, r²SCAN DFPT Γ-point phonons with their ground state (7 atoms, 49 k-points): 7.3 min on 16 vCPUs (AMD EPYC).", "pydefect, finite-size charge corrections, 30 runs: 2 to 3 s each on 4 vCPUs, summing to 79 s.", "Our DFT code, r²SCAN+rVV10 relaxation of a supercell's atoms, to compare its spins, 4 runs (49 atoms, 1 k-point): from 1.7 min (3 steps) to 12 min (spin-polarised, 6 steps) on 4 vCPUs (Intel Xeon), summing to 24 min.", "Its runs, timed or not, include those on the perfect crystal, and any on an element, but not those behind its hull of competing phases."]}}